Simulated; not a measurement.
{"formula": "C18H18Cu3N18Na2O6", "space_group": "P-1", "property": "electric field gradients and quadrupole couplings", "method": {"name": "r²SCAN+rVV10", "program": "dft", "known_error": "In our tests on 74 crystals, none a known magnet or with a U, 83 quadrupole couplings lay typically 10% from the measured ones, but small ones can be far off, and in four salts with nearly degenerate d orbitals Fe's Mössbauer splittings were mostly 1.6 to 3 times too large."}, "notes": ["The gradients are for atoms at rest. Vzz is the tensor's principal value of largest size. A coupling is the size of eQVzz/h, for the isotope's tabulated quadrupole moment Q (Stone, IAEA, INDC(NDS)-0833, 2021). A site's number counts its element's sites in the structure's order.", "The gradients are those of the magnetic state, whose order, uneven filling of the orbitals or slight distortion can give a site a gradient or an asymmetry that the structure's symmetry forbids. Where it makes a site's atoms differ, the largest is given. An NQR line leaves out the hyperfine field of that order, which would split it.", "Our tests had no ²H, and no ¹⁴N in a molecule. Where water or a CH₃, NH₃ or NH₄ group turns, a measured coupling is an average, and can be far smaller.", "The remaining notes are on the crystal's structure and ground state.", "r²SCAN makes azides too stable beside N₂. So an azide can seem stable though the real one would release energy by giving off N₂.", "Without a U, the gap in r²SCAN+rVV10 of a compound with moments on an open d shell can be several times too narrow.", "r²SCAN+rVV10 can choose the wrong magnetic order, or give one to a crystal that really has none."], "caution": "The crystal's structure or ground state is in some doubt; see the notes after the results.", "values": {"sites": {"Na": {"Vzz_1e21_V_per_m2": -1.25, "asymmetry": 0.54, "isotope": "23Na", "quadrupole_coupling_size_MHz": 3.15, "highest_NQR_line_MHz": 1.65}, "Cu1": {"Vzz_1e21_V_per_m2": -13.2, "asymmetry": 0.38, "Vzz_axis": "at 89° to its shortest bond (to O)", "isotope": "63Cu", "quadrupole_coupling_size_MHz": 70.4, "highest_NQR_line_MHz": 36.0}, "Cu2": {"Vzz_1e21_V_per_m2": -3.48, "asymmetry": 0.1, "Vzz_axis": "at 80° to its shortest bond (to N)", "isotope": "63Cu", "quadrupole_coupling_size_MHz": 18.5, "highest_NQR_line_MHz": 9.27}, "C1": {"Vzz_1e21_V_per_m2": -3.02, "asymmetry": 0.57}, "C2": {"Vzz_1e21_V_per_m2": -2.75, "asymmetry": 0.8}, "C3": {"Vzz_1e21_V_per_m2": 2.93, "asymmetry": 0.24}, "C4": {"Vzz_1e21_V_per_m2": 1.15, "asymmetry": 0.74}, "C5": {"Vzz_1e21_V_per_m2": 2.38, "asymmetry": 0.31}, "C6": {"Vzz_1e21_V_per_m2": 4.91, "asymmetry": 0.15}, "C7": {"Vzz_1e21_V_per_m2": 4.77, "asymmetry": 0.53}, "C8": {"Vzz_1e21_V_per_m2": 2.73, "asymmetry": 0.42}, "C9": {"Vzz_1e21_V_per_m2": 0.64, "asymmetry": 0.17}, "O1": {"Vzz_1e21_V_per_m2": 12.3, "asymmetry": 0.54, "isotope": "17O", "quadrupole_coupling_size_MHz": 7.62, "highest_NQR_line_MHz": 2.17}, "O2": {"Vzz_1e21_V_per_m2": 16.9, "asymmetry": 0.7, "isotope": "17O", "quadrupole_coupling_size_MHz": 10.5, "highest_NQR_line_MHz": 2.91}, "O3": {"Vzz_1e21_V_per_m2": -12.3, "asymmetry": 0.4, "isotope": "17O", "quadrupole_coupling_size_MHz": 7.64, "highest_NQR_line_MHz": 2.22}, "N1": {"Vzz_1e21_V_per_m2": 6.62, "asymmetry": 0.6, "isotope": "14N", "quadrupole_coupling_size_MHz": 3.27, "highest_NQR_line_MHz": 2.94}, "N2": {"Vzz_1e21_V_per_m2": -0.88, "asymmetry": 0.39, "isotope": "14N", "quadrupole_coupling_size_MHz": 0.437, "highest_NQR_line_MHz": 0.37}, "N3": {"Vzz_1e21_V_per_m2": 6.26, "asymmetry": 0.26, "isotope": "14N", "quadrupole_coupling_size_MHz": 3.09, "highest_NQR_line_MHz": 2.52}, "N4": {"Vzz_1e21_V_per_m2": -2.79, "asymmetry": 0.54, "isotope": "14N", "quadrupole_coupling_size_MHz": 1.38, "highest_NQR_line_MHz": 1.22}, "N5": {"Vzz_1e21_V_per_m2": 5.8, "asymmetry": 0.37, "isotope": "14N", "quadrupole_coupling_size_MHz": 2.87, "highest_NQR_line_MHz": 2.41}, "N6": {"Vzz_1e21_V_per_m2": -0.76, "asymmetry": 0.28, "isotope": "14N", "quadrupole_coupling_size_MHz": 0.376, "highest_NQR_line_MHz": 0.309}, "N7": {"Vzz_1e21_V_per_m2": -1.12, "asymmetry": 0.3, "isotope": "14N", "quadrupole_coupling_size_MHz": 0.555, "highest_NQR_line_MHz": 0.458}, "N8": {"Vzz_1e21_V_per_m2": -2.97, "asymmetry": 0.16, "isotope": "14N", "quadrupole_coupling_size_MHz": 1.47, "highest_NQR_line_MHz": 1.16}, "N9": {"Vzz_1e21_V_per_m2": -3.42, "asymmetry": 0.15, "isotope": "14N", "quadrupole_coupling_size_MHz": 1.69, "highest_NQR_line_MHz": 1.33}, "H1": {"Vzz_1e21_V_per_m2": 2.72, "asymmetry": 0.07, "isotope": "2H", "quadrupole_coupling_size_MHz": 0.188, "highest_NQR_line_MHz": 0.144}, "H2": {"Vzz_1e21_V_per_m2": 2.66, "asymmetry": 0.08, "isotope": "2H", "quadrupole_coupling_size_MHz": 0.184, "highest_NQR_line_MHz": 0.142}, "H3": {"Vzz_1e21_V_per_m2": 2.86, "asymmetry": 0.07, "isotope": "2H", "quadrupole_coupling_size_MHz": 0.197, "highest_NQR_line_MHz": 0.151}, "H4": {"Vzz_1e21_V_per_m2": 2.6, "asymmetry": 0.08, "isotope": "2H", "quadrupole_coupling_size_MHz": 0.179, "highest_NQR_line_MHz": 0.138}, "H5": {"Vzz_1e21_V_per_m2": 2.46, "asymmetry": 0.06, "isotope": "2H", "quadrupole_coupling_size_MHz": 0.17, "highest_NQR_line_MHz": 0.13}, "H6": {"Vzz_1e21_V_per_m2": 2.84, "asymmetry": 0.08, "isotope": "2H", "quadrupole_coupling_size_MHz": 0.196, "highest_NQR_line_MHz": 0.151}, "H7": {"Vzz_1e21_V_per_m2": 2.78, "asymmetry": 0.01, "isotope": "2H", "quadrupole_coupling_size_MHz": 0.192, "highest_NQR_line_MHz": 0.145}, "H8": {"Vzz_1e21_V_per_m2": 2.84, "asymmetry": 0.03, "isotope": "2H", "quadrupole_coupling_size_MHz": 0.196, "highest_NQR_line_MHz": 0.148}, "H9": {"Vzz_1e21_V_per_m2": 2.76, "asymmetry": 0.0, "isotope": "2H", "quadrupole_coupling_size_MHz": 0.191, "highest_NQR_line_MHz": 0.143}}}, "structure": {"cell": {"a": 8.945, "b": 9.205, "c": 10.497, "alpha": 62.95, "beta": 69.78, "gamma": 66.97}, "sites": [["Na", "2i", 0.3253, 0.8979, 0.1411], ["Cu", "1a", 0, 0, 0], ["Cu", "2i", 0.0485, 0.549, 0.102], ["C", "2i", 0.0352, 0.1408, 0.3088], ["C", "2i", 0.0409, 0.8764, 0.7811], ["C", "2i", 0.0508, 0.7522, 0.615], ["C", "2i", 0.2095, 0.7809, 0.7881], ["C", "2i", 0.2182, 0.6589, 0.623], ["C", "2i", 0.2912, 0.0529, 0.3876], ["C", "2i", 0.2954, 0.7887, 0.8753], ["C", "2i", 0.2959, 0.6734, 0.7066], ["C", "2i", 0.4634, 0.9392, 0.3566], ["O", "2i", 0.05, 0.0237, 0.1486], ["O", "2i", 0.1962, 0.0467, 0.3047], ["O", "2i", 0.2387, 0.8721, 0.9569], ["N", "2i", 0.0638, 0.2658, 0.8294], ["N", "2i", 0.1028, 0.2891, 0.7011], ["N", "2i", 0.1403, 0.3969, 0.9893], ["N", "2i", 0.1448, 0.3028, 0.5805], ["N", "2i", 0.2509, 0.4704, 0.1722], ["N", "2i", 0.2697, 0.2919, 0.9815], ["N", "2i", 0.272, 0.5453, 0.2294], ["N", "2i", 0.2992, 0.6136, 0.2844], ["N", "2i", 0.3937, 0.1886, 0.9734], ["H", "2i", 0.0086, 0.2614, 0.4517], ["H", "2i", 0.2324, 0.0083, 0.5035], ["H", "2i", 0.283, 0.577, 0.5607], ["H", "2i", 0.2904, 0.1845, 0.3527], ["H", "2i", 0.4266, 0.7134, 0.8698], ["H", "2i", 0.4241, 0.6017, 0.7131], ["H", "2i", 0.4611, 0.8086, 0.3916], ["H", "2i", 0.4558, 0.0639, 0.5841], ["H", "2i", 0.4806, 0.0152, 0.7598]], "relaxed_in": "r²SCAN+rVV10", "starting_structure": "a measured one from the Crystallography Open Database"}, "ground_state": {"method": "r²SCAN+rVV10", "program": "dft", "energy_above_hull_meV_per_atom": 374, "magnetic_order": "ferromagnetic", "kind_of_order_is_decided_in_this_method": false}, "notes_on_the_results": {"notes": ["By Löwdin's projections, Cu1's d orbitals hold 9.27 electrons, and dxy + dx²−y² − (dxz + dyz)/2 − dz² is −0.56, with z along the axis of Vzz; Cu2's d orbitals hold 9.38 electrons, and dxy + dx²−y² − (dxz + dyz)/2 − dz² is −0.47, with z along the axis of Vzz. These counts move charge from anions to cations, so they compare only between sites with like neighbours, and to about 0.03 electron. A positive imbalance makes Vzz more positive, but uneven p orbitals, which aren't counted, often outweigh it.", "The remaining notes are on the crystal's structure and ground state.", "Its volume ends 6% smaller than in the measured structure from which it began. The calculation leaves out thermal and zero-point expansion.", "The magnetic order is undecided, since the lowest states are too close to rank with confidence."]}, "run_times": {"this_property": ["r²SCAN+rVV10 single point with electric field gradients (65 atoms, 64 k-points, spin-polarised): 2.9 min on 16 vCPUs (AMD EPYC).", "r²SCAN+rVV10 single point (65 atoms, 64 k-points, spin-polarised): 3.1 min on 16 vCPUs (AMD EPYC).", "Together these used 96 vCPU-minutes."]}}